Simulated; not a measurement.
{"formula": "ScZr3N", "space_group": "Pm-3m", "property": "Bader charges", "method": {"name": "r²SCAN, with Bader's analysis of the density", "program": "our DFT code", "known_error": "In our tests on over 100 crystals, our DFT code's and VASP's mean charges of an element differed by 0.01 e in the median, and by about 0.3 e at most, in perchlorates, where our DFT code's match a calculation with all the electrons."}, "notes": ["A Bader charge is not an oxidation state: in a salt it's usually smaller, and in an alloy it also counts how the atoms share the space.", "Our own script averages the atoms' charges, and gives any maximum of the density on a bond between two like atoms of a non-metal or metalloid to those atoms.", "Electrons between the atoms, as in an electride, count as an atom's unless the density has a maximum there."], "values": {"mean_charges_e": {"Sc": 1.17, "Zr": 0.34, "N": -2.19}, "mean_basin_volumes_Å3": {"Sc": 13.6, "Zr": 22.7, "N": 13.7}}, "structure": {"cell": {"a": 4.567}, "sites": [["Sc", "1a", 0, 0, 0], ["Zr", "3c", 0, 0.5, 0.5], ["N", "1b", 0.5, 0.5, 0.5]], "relaxed_in": "r²SCAN", "starting_structure": "a calculated one from the Alexandria database"}, "ground_state": {"method": "r²SCAN", "program": "our DFT code", "energy_above_hull_meV_per_atom": 105, "magnetic_order": "none"}, "run_times": {"this_property": ["Our DFT code, r²SCAN single point with Bader charges (5 atoms, 11×11×11 k-mesh): 14 s on 4 vCPUs (AMD EPYC)."]}}